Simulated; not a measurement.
{"formula": "Tl2WO4", "space_group": "P-3m1", "property": "orbital make-up of the electronic states", "method": {"name": "r²SCAN, with Löwdin's projections of the states", "program": "our DFT code", "known_error": "In our tests on 61 crystals, our DFT code and VASP agreed within 0.05 eV on a centre and 1 point on a share nine times in ten, but another choice of orbitals often changes a share by 10 to 60% of itself, and typically moves a centre by 0.1 eV, or by 0.3 for an early metal's d and 0.7 for a metal's p."}, "notes": ["Our DFT code projects the states on free atoms' orbitals, made orthogonal by Löwdin's method, and our own script averages over energy, so counts and shares are approximate.", "A shell's centre is the mean energy of the middle 80% of its filled states, over all its element's atoms, and its marks are the means around their 10% and 90% points. Its count includes its share of the bonds, so a formally empty shell has one too.", "What a shell has below the lowest energy that is counted, as in the 2s bands of N, O and F, is left out, so its count can be short.", "Energies are from the valence-band top, and states are counted down to −12 eV, or −17 for Tl 6s. A shell may have gaps between its marks, so its centre is a mean and needn't be a level. Weight in a distant band can pull a mark far out, and the centre too.", "The shares of the highest filled and the lowest empty state are means over any states that are degenerate with them. Those within 0.3 eV can differ, since a flatter band nearby can outweigh that state.", "The rest of the states lies in shells that aren't named, such as most elements' outer s, or in no orbital, as between the atoms. Most metals' empty p shells aren't projected on, so their neighbours' counts and shares take in part of that weight.", "These states are calculated without spin–orbit coupling, which would split Tl 6p and W 5d.", "The remaining notes are on the crystal's structure and ground state.", "A real form can lie above another if it is made at high pressure or temperature. DFT can also misrank two forms, as r²SCAN puts rutile above anatase, and hcp Co above bcc.", "In a wide-gap oxide of Ti, V, Nb, Ta, Mo or W, the gap in r²SCAN is typically 0 to 15% below the measured edge of absorption, by our tests.", "With spin–orbit coupling a gap in r²SCAN is usually too narrow, so it needn't be nearer the real one than the gap without."], "caution": "The crystal's structure or ground state is in some doubt; see the notes after the results.", "structure": {"cell": {"a": 6.226, "c": 8.34}, "sites": [["Tl", "1a", 0, 0, 0], ["Tl", "1b", 0, 0, 0.5], ["Tl", "2d", "1/3", "2/3", 0.1805], ["W", "2d", "1/3", "2/3", 0.6826], ["O", "2d", "1/3", "2/3", 0.4683], ["O", "6i", 0.1786, 0.8214, 0.7566]], "relaxed_in": "r²SCAN", "starting_structure": "a calculated one from the Materials Project"}, "values": {"filled_shells": {"Tl 6s": {"electrons_per_atom": 1.8, "centre_eV": -2.74, "lower_mark_eV": -5.3, "upper_mark_eV": -0.4}, "Tl 6p": {"electrons_per_atom": 0.5, "centre_eV": -3.06, "lower_mark_eV": -5.1, "upper_mark_eV": -1.2}, "W 5d": {"electrons_per_atom": 3.2, "centre_eV": -3.93, "lower_mark_eV": -5.0, "upper_mark_eV": -2.6}, "O 2p": {"electrons_per_atom": 4.8, "centre_eV": -2.37, "lower_mark_eV": -4.5, "upper_mark_eV": -1.0}}, "shares_within_0.3_eV_of_the_valence_band_top_percent": {"O 2p": 56, "Tl 6s": 38, "W 5d": 2, "Tl 6p": 1, "the rest": 3}, "shares_within_0.3_eV_of_the_conduction_band_bottom_percent": {"Tl 6p": 73, "W 5d": 9, "O 2p": 6, "Tl 6s": 2, "the rest": 10}, "shares_of_the_highest_filled_state_percent": {"O 2p": 61, "Tl 6s": 35, "W 5d": 2, "Tl 6p": 1, "the rest": 2}, "shares_of_the_lowest_empty_state_percent": {"Tl 6p": 72, "O 2p": 7, "W 5d": 6, "Tl 6s": 3, "the rest": 12}}, "ground_state": {"method": "r²SCAN", "program": "our DFT code", "energy_above_hull_meV_per_atom": 10, "magnetic_order": "none"}, "notes_on_the_results": {"notes": ["The remaining notes are on the crystal's structure and ground state.", "The crystal lies 10 meV per atom above another structure of this formula, one built by analogy with a form of Tl₂MoO₄, in space group C2."]}, "run_times": {"this_property": ["Our DFT code, r²SCAN single point with density of states (14 atoms, 75 k-points, 847-point k-mesh for the density of states): 15 s on 16 vCPUs (AMD EPYC)."]}}